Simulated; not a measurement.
{"formula": "C20H14N2O8", "space_group": "P-1", "property": "point defect", "of": {"defect": "S on O's site", "site": ["O", "2i", 0.005, 0.8409, 0.1117]}, "method": {"name": "DD-RSH-CAM supercell at one k-point, with the atoms held where r²SCAN+rVV10 left them after a search in PBEsol, and corrected for its size", "program": "VASP 6.6.1, with our DFT code for the band gap and the permittivities, and pydefect 0.10.1 for the correction"}, "notes": ["Charges from +2 to −2 were calculated, in a supercell of 132 atoms whose images lie 10.9 Å apart. There, at one mean-value k-point, away from Γ, VASP relaxed 16 defect structures with PBEsol, and then, with r²SCAN+rVV10, the best at each charge that the defect held. A relaxation stops, often at its first step in the second functional, once it is predicted to gain under 4 meV more in the first or 8 meV in the second, and that gain is counted. One that runs out of steps may have up to 50 meV left. The size correction (after Kumagai and Oba) uses a static permittivity of 3.3 to 8.5 by axis. Of three sites it is on the one that is lowest at a charge of 0, by 0.26 and 0.28 eV in PBEsol. Its other charges were started only there, and on another site its levels may differ. Of the four sites that O has, only three were calculated.", "An electron that might trap itself beside it wasn't sought. Only the nearest neighbours are listed, so longer bonds may be left out.", "In our tests on nine oxides of Zn, Cd or main-group metals, DD-RSH-CAM's gap was always wider than the measured one, by 0.7 eV on average. So this gap may be too wide, and levels may lie nearer one edge or both than is given."], "caution": "Some of these results are doubtful; see the notes after them.", "values": {"host_band_gap_eV": 3.99, "stable_charges": null, "transition_levels": [{"charges": "+1/0", "above_valence_band_eV": null, "below_conduction_band_eV": null}]}, "structure": {"cell": {"a": 3.629, "b": 10.012, "c": 12.196, "alpha": 67.95, "beta": 83.53, "gamma": 84.18}, "sites": [["C", "2i", 0.034, 0.2123, 0.2861], ["C", "2i", 0.0462, 0.659, 0.321], ["C", "2i", 0.0966, 0.9774, 0.4589], ["C", "2i", 0.1134, 0.7295, 0.1888], ["C", "2i", 0.1142, 0.29, 0.1677], ["C", "2i", 0.1684, 0.0673, 0.3347], ["C", "2i", 0.2879, 0.5373, 0.3171], ["C", "2i", 0.3677, 0.6018, 0.1907], ["C", "2i", 0.3788, 0.0071, 0.2588], ["C", "2i", 0.4502, 0.0898, 0.1403], ["H", "2i", 0.015, 0.4016, 0.1253], ["H", "2i", 0.1345, 0.7344, 0.6615], ["H", "2i", 0.2092, 0.8664, 0.4832], ["H", "2i", 0.2754, 0.3869, 0.4774], ["H", "2i", 0.3796, 0.2961, 0.0092], ["H", "2i", 0.3846, 0.9501, 0.9219], ["H", "2i", 0.4926, 0.8962, 0.2929], ["O", "2i", 0.005, 0.8409, 0.1117], ["O", "2i", 0.1418, 0.3043, 0.6015], ["O", "2i", 0.4095, 0.4147, 0.3936], ["O", "2i", 0.4344, 0.4323, 0.8861], ["N", "2i", 0.3186, 0.2281, 0.0985]], "relaxed_in": "r²SCAN+rVV10", "starting_structure": "a measured one from the Crystallography Open Database"}, "ground_state": {"method": "r²SCAN+rVV10", "program": "our DFT code", "energy_above_hull_meV_per_atom": 295, "magnetic_order": "none"}, "notes_on_the_results": {"notes": ["VASP then ran DD-RSH-CAM on three of the defect's structures and on the perfect cell, with the atoms held. Those are the states that were stable in r²SCAN or might become so, and the hybrid hasn't tested any other charge. The valence-band top is the perfect cell's highest level, moved by r²SCAN's step from its k-point to the true top, and the gap of 4.0 eV is DD-RSH-CAM's by our DFT code. DD-RSH-CAM's share of exact exchange falls from 100% at short range to 31% at long range, which is the inverse of the crystal's electronic permittivity, and is half way between at 0.4 Å.", "The study in r²SCAN has these doubts. A hole traps itself beside it by 0.70 eV, and in the perfect crystal by 0.70 eV, so the defect hardly binds it, and the energy and levels at a charge of +1 aren't counted. The hybrid ran only on its structures, so a level beside a charge of +1 isn't settled here either.", "As the Fermi level rises through the gap, the defect's charge seems to go from +1 to 0. (+1/0) isn't settled, and came out 1.29 eV above the valence-band top and 2.70 eV below the conduction-band bottom. No negative state was found to be stable in the gap.", "Counting from the valence-band top, the study from r²SCAN+rVV10's energies, in HSE06's gap of 2.3 eV, has (+1/0) at 0.70 eV. That puts (+1/0) 1.59 eV below HSE06's conduction-band bottom. That study's energy at a charge of +1 isn't plain r²SCAN's, whose self-interaction tends to spread a carrier. The trapped hole's energy is taken from its orbital, as calculated in the same structure without that carrier. Not all of that study's levels are settled.", "At a charge of 0, it has 1 C at 1.62 Å, where O had 1 C at 1.22 Å. At a charge of +1, with one unpaired electron and 56% of the atoms' spin on one S and one O, it has 1 C at 1.61 Å, where O had 1 C at 1.22 Å, and lies 0.3 Å off the site.", "At a charge of +1, DD-RSH-CAM leaves a force of 2.3 eV/Å, net of any in the perfect cell, on an atom, so that state might gain up to some tenths of an eV by relaxing. With self-interaction taken out, the study in r²SCAN traps a hole 0.70 eV from the valence-band top, at a charge of +1. Methods can differ by half an eV or more on such a carrier, even on one structure.", "The remaining notes are on the crystal's structure and ground state.", "Its volume ends 6% smaller than in the measured structure from which it began. The calculation leaves out thermal and zero-point expansion.", "In our tests on crystals of molecules, so narrow a gap in r²SCAN+rVV10 was typically 25 to 40% narrower than HSE06's, which may itself be too narrow."], "on_the_method": {"known_error": "This sort of defect wasn't checked systematically, but donors' levels deeper than 0.1 eV were 0.4 eV from measured ones on average, and anion vacancies' 0.2 eV."}}, "run_times": {"this_property": ["Our DFT code, r²SCAN DFPT permittivity and Born charges with their ground state (44 atoms, 60 k-points, further k-points of its own for the field's response): 21 s on 16 vCPUs (AMD EPYC).", "Our DFT code, RPA@r²SCAN dielectric matrix at one q-point with its ground state (44 atoms, 3 k-points, 1,699 empty bands, 150 eV screening cutoff): 68 s on 16 vCPUs (Intel Xeon).", "Our DFT code, DD-RSH-CAM single point (44 atoms, 48 k-points): 4.0 min on 32 vCPUs (Intel Xeon).", "Our DFT code, DD-RSH-CAM's screened stand-in single point with band energies (44 atoms, 48 k-points, bands at 2 k-points): 5.1 min on 32 vCPUs (Intel Xeon).", "Our DFT code, r²SCAN single point, 2 runs (44 atoms): 5 s (32 k-points) and 15 s (108 k-points) on 16 vCPUs (AMD EPYC).", "Our DFT code, r²SCAN single point with band energies, 3 runs (44 atoms): from 5 s (48 k-points, bands at 4 k-points) to 20 s (32 k-points, bands at 106 k-points) on 16 vCPUs (AMD EPYC), summing to 37 s.", "Our DFT code, HSE06 single point with band energies (44 atoms, 48 k-points, bands at 2 k-points): 3.6 min on 32 vCPUs (Intel Xeon).", "Our DFT code, r²SCAN DFPT Γ-point phonons, permittivity and Born charges with their ground state (44 atoms, 60 k-points, further k-points of its own for the field's response): 96 s on 16 vCPUs (AMD EPYC).", "pydefect, finite-size charge corrections, 29 runs: 2 to 10 s each on 4 vCPUs, summing to 2.4 min.", "Its runs, timed or not, include those on the perfect crystal, and the semilocal search for the defect's structures."]}}